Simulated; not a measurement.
{"formula": "W2MoSe2S4", "space_group": "P3m1", "property": "orbital make-up of the electronic states", "method": {"name": "r²SCAN+rVV10, with Löwdin's projections of the states", "program": "our DFT code", "known_error": "In our tests on 61 crystals, our DFT code and VASP agreed within 0.05 eV on a centre and 1 point on a share nine times in ten, but another choice of orbitals often changes a share by 10 to 60% of itself, and typically moves a centre by 0.1 eV, or by 0.3 for an early metal's d and 0.7 for a metal's p."}, "notes": ["Our DFT code projects the states on free atoms' orbitals, made orthogonal by Löwdin's method, and our own script averages over energy, so counts and shares are approximate.", "A shell's centre is the mean energy of the middle 80% of its filled states, over all its element's atoms, and its marks are the means around their 10% and 90% points. Its count includes its share of the bonds, so a formally empty shell has one too.", "Energies are from the valence-band top, and states are counted down to −17 eV. A shell may have gaps between its marks, so its centre is a mean and needn't be a level. Weight in a distant band can pull a mark far out, and the centre too.", "The shares of the highest filled and the lowest empty state are means over any states that are degenerate with them. Those within 0.3 eV can differ, since a flatter band nearby can outweigh that state.", "The rest of the states lies in shells that aren't named, such as most elements' outer s, or in no orbital, as between the atoms. Most metals' empty p shells aren't projected on, so their neighbours' counts and shares take in part of that weight.", "These states are calculated without spin–orbit coupling, which would split Se 4p and W 5d.", "The remaining notes are on the crystal's structure and ground state.", "With spin–orbit coupling a gap in r²SCAN+rVV10 is usually too narrow, so it needn't be nearer the real one than the gap without."], "caution": "The crystal's structure or ground state is in some doubt; see the notes after the results.", "structure": {"cell": {"a": 3.212, "c": 19.625}, "sites": [["W", "1a", 0, 0, 0], ["W", "1a", 0, 0, 0.3575], ["Mo", "1b", "1/3", "2/3", 0.6734], ["Se", "1b", "1/3", "2/3", 0.0865], ["Se", "1b", "1/3", "2/3", 0.9135], ["S", "1a", 0, 0, 0.5948], ["S", "1a", 0, 0, 0.752], ["S", "1b", "1/3", "2/3", 0.2786], ["S", "1b", "1/3", "2/3", 0.4364]], "relaxed_in": "r²SCAN+rVV10", "starting_structure": "a calculated one from the Alexandria database"}, "values": {"filled_shells": {"W 5d": {"electrons_per_atom": 5.0, "centre_eV": -3.45, "lower_mark_eV": null, "upper_mark_eV": -0.9}, "Mo 4d": {"electrons_per_atom": 5.1, "centre_eV": -3.8, "lower_mark_eV": null, "upper_mark_eV": -1.4}, "Se 4p": {"electrons_per_atom": 4.2, "centre_eV": -3.49, "lower_mark_eV": -6.0, "upper_mark_eV": -1.1}, "S 3p": {"electrons_per_atom": 4.3, "centre_eV": -4.14, "lower_mark_eV": -6.5, "upper_mark_eV": -2.0}}, "shares_within_0.3_eV_of_the_valence_band_top_percent": {"W 5d": 63, "Se 4p": 18, "S 3p": 7, "Mo 4d": 6, "the rest": 5}, "shares_within_0.3_eV_of_the_conduction_band_bottom_percent": {"Mo 4d": 80, "S 3p": 14, "the rest": 6}, "shares_of_the_highest_filled_state_percent": {"W 5d": 78, "Se 4p": 19, "the rest": 3}, "shares_of_the_lowest_empty_state_percent": {"Mo 4d": 81, "S 3p": 12, "the rest": 7}}, "ground_state": {"method": "r²SCAN+rVV10", "program": "our DFT code", "energy_above_hull_meV_per_atom": 41, "magnetic_order": "none"}, "notes_on_the_results": {"notes": ["Part of W 5d lies far down, among the s bands, which pull its lower mark down to −8.9 eV, so that isn't given as a value.", "Part of Mo 4d lies far down, among the s bands, which pull its lower mark down to −8.9 eV, so that isn't given as a value.", "The remaining notes are on the crystal's structure and ground state.", "Another structure of this formula, one from the Materials Project in space group P-6m2, lies 6 meV per atom below the crystal.", "At its size, the gap in r²SCAN+rVV10 is typically 20 to 40% too narrow, by our tests, and can be under half the real one."]}, "run_times": {"this_property": ["Our DFT code, r²SCAN+rVV10 single point with density of states (9 atoms, 363 k-points, 1,200-point k-mesh for the density of states): 25 s on 16 vCPUs (AMD EPYC)."]}}